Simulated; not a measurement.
{"material": "ScP on GaN(0001)", "family": "contacts to nitride semiconductors", "design": {"semiconductor": "GaN", "face": "(0001)", "contact": "ScP"}, "name": "ScP on GaN(0001)", "semiconductor": "GaN", "semiconductor_face": "(0001)", "contact": "ScP", "contact_structure": "relaxed from COD 2310238", "contact_space_group": "Fm-3m", "spin": "none, so any magnetic order is left out", "terminating_element": null, "segregated_element": null, "method": "Periodic cells of alternating semiconductor and contact, each with two interfaces and its own orientation of the contact, which takes the strain. The learned potential PET-MAD chose each cell's endings and arrangement. Our DFT code then relaxed all but the semiconductor's middle in r²SCAN (PAW, 480 eV). A barrier joins r²SCAN's Fermi level to the bulk's HSE06 band edges through the electrostatic potential in that middle, with spin–orbit coupling in the valence edge. It is the named face's, and the interface energy is the mean of that face's and the opposite one's. The interface energy is against the bulk semiconductor and the strained contact, whose strain energy is the learned potential's, at the chemical potentials given, which are in the middle of any range that is left free, and against the pure element for any added atoms. That with no reservoir has each cell at the potentials that favour it least, of those that the two crystals allow. A relaxation has settled once its forces are under 0.12 eV/Å and the next step promises under 0.03 eV, or once they are under 0.35 eV/Å and two steps have gained under 0.03 eV.", "check_against_measurements": {"summary": "This method failed its comparison with measurements on such contacts. Against published electron barriers of 13 contacts on GaN and AlN, it was 1.16 eV off (root mean square), though studies of n-type and p-type layers differ by more than that among themselves. Within one study, the difference between two contacts was 1.00 eV off, which is worse than the 0.42 eV of predicting none. AlGaN₂, BN, most compounds and interface energies are unchecked. That comparison came before the search was made to favour stoichiometric faces, and a rerun of most of its cases was still worse than predicting none. The calculated gaps of GaN and AlN are 3.15 and 5.61 eV, against a measured 3.43 (Liu et al., MRS Proceedings) and 6.02 (Physical Review B 82, 075208, 2010). So these values are this method's, and aren't known to be a real contact's.", "properties": {}}, "notes": ["on this polar face the barrier is rough, as the potential's slope in the semiconductor's middle is followed in a straight line to the face", "every interface is clean and at 0 K; the search lets the outer 3 to 4 Å of each crystal mix, which for a reactive metal can take up most or all of the contact, as that may be only 11 Å thick", "the search is short and can miss the lowest arrangement, and the barriers have no image lowering or band bending", "the k-mesh is shifted to leave out the zone's centre, so states at a band's very edge aren't sampled; a negative barrier means that the Fermi level lies in the band, and its size is rough", "VASP supplied the band edges' small steps from the k-mesh to the true extrema, and the spin–orbit shift", "in choosing the cells, any more or less N than a stoichiometric face has was priced at whichever end of the semiconductor's range of chemical potentials favours it least", "the search could add or remove outer atoms, so the element that meets the contact needn't be the one that usually ends this face"], "electron_barrier_eV": 1.57, "hole_barrier_eV": 1.59, "hse06_band_gap_eV": 3.15, "interface_energy_J_per_m2": 1.23, "interface_energy_with_no_reservoir_J_per_m2": 2.59, "values_are": "means over the cells", "cells_without_a_result": 0, "barrier_standard_error_eV": 0.7, "barrier_standard_error_is": "from these cells' scatter", "chemical_potentials_against_the_elements_eV": {"Ga": -0.65, "N": -0.65, "Sc": -1.71, "P": -1.71}, "cells": [{"contact_face": "(100)", "contact_strains_percent": [3.8, -0.1], "area_angstrom2": 44.0, "formula": "Ga44N46P17Sc19", "electron_barrier_eV": 0.87, "hole_barrier_eV": 2.28, "interface_energy_J_per_m2": 1.1, "rough_electron_barrier_at_the_opposite_face_eV": 1.0, "k_mesh": [6, 4, 1], "largest_force_eV_per_angstrom": 0.031, "relaxation_settled": true, "thickest_mixed_layer_angstrom": 0.8, "contact_atoms": 36, "contact_atoms_over_3.6_angstrom_from_the_semiconductors": 21, "structure_from_the_learned_potential": {"lattice_angstrom": [[0.0, 5.523, 0.0], [-7.971, -2.761, 0.0], [0.577, 1.703, 39.319]], "species": ["P", "P", "P", "Sc", "Sc", "Sc", "N", "Sc", "Sc", "Sc", "P", "P", "N", "N", "N", "N", "N", "Ga", "Ga", "Ga", "Ga", "Ga", "N", "N", "N", "N", "N", "Ga", "Ga", "Ga", "Ga", "Ga", "N", "N", "N", "N", "N", "Ga", "Ga", "Ga", "Ga", "Ga", "N", "N", "N", "N", "N", "Ga", "Ga", "Ga", "Ga", "Ga", "N", "N", "N", "N", "N", "Ga", "Ga", "Ga", "Ga", "Ga", "N", "N", "N", "N", "N", "Ga", "Ga", "Ga", "Ga", "Ga", "N", "N", "N", "N", "N", "Ga", "Ga", "Ga", "Ga", "Ga", "Ga", "N", "N", "N", "N", "N", "Ga", "Ga", "Ga", "Ga", "Ga", "Ga", "N", "N", "N", "N", "Ga", "Sc", "Ga", "N", "P", "P", "P", "Sc", "Sc", "Sc", "Sc", "Sc", "Sc", "P", "P", "P", "Sc", "P", "Sc", "P", "Sc", "P", "Sc", "P", "Sc", "P", "Sc", "P"], "cartesian_positions_angstrom": [[-4.239, 0.129, -15.371], [-6.911, 2.889, -15.374], [-1.59, 2.989, -15.356], [-1.589, 0.222, -15.342], [-6.853, 0.133, -15.265], [-4.296, 2.895, -15.263], [-1.59, 0.44, -13.239], [-3.596, 0.055, -12.784], [-7.554, 2.815, -12.786], [-1.589, 2.509, -12.772], [-6.813, 0.008, -12.499], [-4.338, 2.769, -12.498], [-6.403, 0.007, -10.737], [-4.747, 2.769, -10.738], [-3.229, 0.003, -10.693], [-7.923, 2.764, -10.694], [-1.591, 2.762, -10.669], [-1.59, 4.614, -10.105], [-6.376, 1.852, -10.038], [-4.775, -0.91, -10.037], [-0.034, 1.821, -10.02], [-3.146, 1.82, -10.019], [-1.591, 4.612, -8.133], [-4.797, -0.928, -8.11], [-6.356, 1.833, -8.111], [-7.962, -0.916, -8.089], [-3.192, 1.845, -8.088], [-1.591, 2.779, -7.462], [-3.18, -0.004, -7.465], [-0.002, 5.519, -7.465], [-4.778, 2.759, -7.439], [-6.376, -0.002, -7.439], [-6.374, 0.002, -5.505], [-3.188, -0.002, -5.519], [-4.782, 2.763, -5.505], [0.002, -0.002, -5.519], [-1.593, 2.763, -5.516], [-0.001, 1.84, -4.866], [-4.779, -0.918, -4.86], [-6.378, 1.844, -4.86], [-1.592, 4.602, -4.865], [-3.184, 1.84, -4.866], [0.0, 1.841, -2.917], [-4.783, -0.92, -2.917], [-6.377, 1.841, -2.917], [-1.594, 4.602, -2.917], [-3.188, 1.841, -2.917], [-6.377, 0.0, -2.277], [-3.188, 0.0, -2.277], [-4.783, 2.761, -2.277], [0.0, 0.0, -2.277], [-1.594, 2.761, -2.277], [-6.377, 0.0, -0.32], [-3.188, 0.0, -0.32], [-4.783, 2.761, -0.32], [0.0, 0.0, -0.32], [-1.594, 2.761, -0.32], [0.0, 1.841, 0.32], [-4.783, -0.92, 0.32], [-6.377, 1.841, 0.32], [-1.594, 4.602, 0.32], [-3.188, 1.841, 0.32], [0.0, 1.841, 2.277], [-4.783, -0.92, 2.277], [-6.377, 1.841, 2.277], [-1.594, 4.602, 2.277], [-3.188, 1.841, 2.277], [-6.377, 0.0, 2.917], [-3.188, 0.0, 2.917], [-4.783, 2.761, 2.917], [0.0, 0.0, 2.917], [-1.594, 2.761, 2.917], [-6.38, -0.005, 4.877], [-3.182, 0.004, 4.885], [-4.773, 2.757, 4.882], [-0.015, -0.001, 4.875], [-1.603, 2.761, 4.887], [-0.01, 1.839, 5.494], [-4.774, -0.918, 5.486], [-6.383, 1.849, 5.472], [-1.6, 4.596, 5.517], [-3.183, 1.835, 5.528], [-1.578, 2.758, 8.143], [-0.015, 1.842, 7.46], [-3.179, 1.827, 7.538], [-1.603, 4.588, 7.503], [-4.767, -0.912, 7.446], [-6.39, 1.859, 7.418], [-6.376, 0.019, 7.994], [-4.808, 2.77, 8.053], [-0.002, 0.001, 8.077], [-3.189, -0.028, 8.134], [-6.406, 1.839, 10.761], [-4.908, -0.928, 10.626], [-6.368, 0.052, 9.92], [-4.885, 2.806, 9.99], [-3.203, -0.116, 10.188], [-0.013, 0.022, 10.042], [-7.839, -0.917, 10.619], [-3.282, 1.853, 10.815], [-1.519, 4.608, 10.79], [-1.5, 2.769, 10.192], [-6.331, -0.944, 12.961], [-1.057, -0.863, 13.228], [-3.629, 1.888, 13.392], [-0.998, 1.896, 13.571], [-6.315, 1.849, 13.524], [-3.673, -0.868, 13.556], [-6.326, -0.907, 16.045], [-1.022, -0.886, 16.042], [-3.674, 1.874, 16.069], [-6.34, 1.856, 16.073], [-0.996, 1.874, 16.063], [-3.688, -0.89, 16.071], [-1.014, 1.872, 18.713], [-6.326, -0.898, 18.66], [-6.332, 1.864, 18.732], [-3.675, 1.867, 18.682], [-3.671, -0.894, 18.736], [-1.019, -0.888, 18.662], [-1.015, -0.884, 21.337], [-6.329, 1.859, 21.371], [-6.329, -0.9, 21.334], [-3.673, -0.901, 21.374], [-3.67, 1.862, 21.341], [-1.014, 1.881, 21.303]]}, "structure_relaxed_in_r2scan": {"lattice_angstrom": [[0.0, 5.523, 0.0], [-7.971, -2.761, 0.0], [0.584, 1.675, 39.364]], "species": ["P", "P", "P", "Sc", "Sc", "Sc", "N", "Sc", "Sc", "Sc", "P", "P", "N", "N", "N", "N", "N", "Ga", "Ga", "Ga", "Ga", "Ga", "N", "N", "N", "N", "N", "Ga", "Ga", "Ga", "Ga", "Ga", "N", "N", "N", "N", "N", "Ga", "Ga", "Ga", "Ga", "Ga", "N", "N", "N", "N", "N", "Ga", "Ga", "Ga", "Ga", "Ga", "N", "N", "N", "N", "N", "Ga", "Ga", "Ga", "Ga", "Ga", "N", "N", "N", "N", "N", "Ga", "Ga", "Ga", "Ga", "Ga", "N", "N", "N", "N", "N", "Ga", "Ga", "Ga", "Ga", "Ga", "Ga", "N", "N", "N", "N", "N", "Ga", "Ga", "Ga", "Ga", "Ga", "Ga", "N", "N", "N", "N", "Ga", "Sc", "Ga", "N", "P", "P", "P", "Sc", "Sc", "Sc", "Sc", "Sc", "Sc", "P", "P", "P", "Sc", "P", "Sc", "P", "Sc", "P", "Sc", "P", "Sc", "P", "Sc", "P"], "cartesian_positions_angstrom": [[-4.253, 0.164, -15.386], [-6.906, 2.925, -15.39], [-1.593, 3.007, -15.364], [-1.593, 0.236, -15.381], [-6.865, 0.169, -15.388], [-4.292, 2.932, -15.396], [-1.594, 0.438, -13.261], [-3.598, 0.041, -12.816], [-7.56, 2.802, -12.817], [-1.595, 2.487, -12.802], [-6.856, 0.015, -12.502], [-4.308, 2.775, -12.5], [-6.415, 0.01, -10.712], [-4.743, 2.771, -10.709], [-3.232, 0.006, -10.694], [-7.927, 2.767, -10.695], [-1.594, 2.754, -10.668], [-1.594, 4.61, -10.125], [-6.376, 1.855, -10.05], [-4.782, -0.906, -10.05], [-0.037, 1.822, -10.026], [-3.151, 1.822, -10.025], [-1.594, 4.609, -8.125], [-4.799, -0.925, -8.105], [-6.361, 1.836, -8.105], [-7.969, -0.92, -8.076], [-3.19, 1.841, -8.075], [-1.594, 2.776, -7.466], [-3.183, -0.007, -7.471], [-0.004, 5.516, -7.471], [-4.78, 2.759, -7.449], [-6.38, -0.002, -7.449], [-6.375, 0.002, -5.502], [-3.189, -0.004, -5.512], [-4.784, 2.763, -5.502], [0.001, -0.004, -5.512], [-1.594, 2.763, -5.507], [-0.001, 1.839, -4.874], [-4.781, -0.919, -4.867], [-6.378, 1.842, -4.867], [-1.594, 4.601, -4.871], [-3.187, 1.839, -4.874], [0.0, 1.841, -2.917], [-4.783, -0.92, -2.917], [-6.377, 1.841, -2.917], [-1.594, 4.602, -2.917], [-3.188, 1.841, -2.917], [-6.377, 0.0, -2.277], [-3.188, 0.0, -2.277], [-4.783, 2.761, -2.277], [0.0, 0.0, -2.277], [-1.594, 2.761, -2.277], [-6.377, 0.0, -0.32], [-3.188, 0.0, -0.32], [-4.783, 2.761, -0.32], [0.0, 0.0, -0.32], [-1.594, 2.761, -0.32], [0.0, 1.841, 0.32], [-4.783, -0.92, 0.32], [-6.377, 1.841, 0.32], [-1.594, 4.602, 0.32], [-3.188, 1.841, 0.32], [0.0, 1.841, 2.277], [-4.783, -0.92, 2.277], [-6.377, 1.841, 2.277], [-1.594, 4.602, 2.277], [-3.188, 1.841, 2.277], [-6.377, 0.0, 2.917], [-3.188, 0.0, 2.917], [-4.783, 2.761, 2.917], [0.0, 0.0, 2.917], [-1.594, 2.761, 2.917], [-6.38, -0.004, 4.866], [-3.181, 0.004, 4.874], [-4.772, 2.758, 4.872], [-0.013, -0.0, 4.868], [-1.602, 2.763, 4.876], [-0.01, 1.84, 5.504], [-4.774, -0.916, 5.493], [-6.382, 1.847, 5.48], [-1.599, 4.596, 5.526], [-3.182, 1.835, 5.536], [-1.58, 2.755, 8.157], [-0.012, 1.841, 7.453], [-3.181, 1.826, 7.518], [-1.6, 4.587, 7.494], [-4.771, -0.909, 7.436], [-6.389, 1.855, 7.413], [-6.376, 0.019, 8.03], [-4.81, 2.774, 8.066], [0.004, -0.001, 8.096], [-3.192, -0.029, 8.148], [-6.398, 1.84, 10.826], [-4.9, -0.931, 10.659], [-6.369, 0.05, 9.939], [-4.877, 2.811, 9.975], [-3.198, -0.1, 10.157], [-0.006, 0.021, 10.034], [-7.851, -0.922, 10.639], [-3.303, 1.861, 10.839], [-1.518, 4.61, 10.786], [-1.521, 2.763, 10.167], [-6.316, -0.947, 13.055], [-1.044, -0.864, 13.216], [-3.612, 1.894, 13.412], [-0.993, 1.895, 13.575], [-6.3, 1.842, 13.539], [-3.653, -0.867, 13.562], [-6.317, -0.904, 16.057], [-1.008, -0.884, 16.076], [-3.67, 1.872, 16.102], [-6.33, 1.859, 16.078], [-0.99, 1.878, 16.066], [-3.67, -0.888, 16.07], [-1.007, 1.874, 18.713], [-6.321, -0.899, 18.676], [-6.322, 1.864, 18.728], [-3.669, 1.867, 18.702], [-3.67, -0.891, 18.718], [-1.012, -0.888, 18.681], [-1.012, -0.884, 21.323], [-6.324, 1.862, 21.37], [-6.337, -0.9, 21.315], [-3.666, -0.898, 21.369], [-3.651, 1.864, 21.327], [-1.008, 1.883, 21.318]]}}, {"contact_face": "(111)", "contact_strains_percent": [-2.1, -2.1], "area_angstrom2": 35.2, "formula": "Ga34N36P12Sc16", "electron_barrier_eV": 2.26, "hole_barrier_eV": 0.89, "interface_energy_J_per_m2": 1.37, "rough_electron_barrier_at_the_opposite_face_eV": -0.17, "depth_of_the_deepest_atom_whose_bonding_differs_from_the_bulks_angstrom": 5.3, "k_mesh": [6, 6, 1], "largest_force_eV_per_angstrom": 0.135, "relaxation_settled": true, "thickest_mixed_layer_angstrom": 0.9, "contact_atoms": 28, "contact_atoms_over_3.6_angstrom_from_the_semiconductors": 16, "structure_from_the_learned_potential": {"lattice_angstrom": [[6.377, 0.0, 0.0], [-3.188, 5.523, 0.0], [-1.694, -2.927, 38.129]], "species": ["Sc", "Sc", "Sc", "P", "P", "P", "Sc", "Sc", "Sc", "N", "N", "N", "N", "Ga", "Ga", "Ga", "Sc", "N", "N", "N", "N", "Ga", "Ga", "Ga", "Ga", "N", "N", "N", "N", "Ga", "Ga", "Ga", "Ga", "N", "N", "N", "N", "Ga", "Ga", "Ga", "Ga", "N", "N", "N", "N", "Ga", "Ga", "Ga", "Ga", "N", "N", "N", "N", "Ga", "Ga", "Ga", "Ga", "N", "N", "N", "N", "Ga", "Ga", "Ga", "Ga", "N", "Ga", "Ga", "Ga", "N", "N", "N", "Ga", "Ga", "Ga", "Ga", "N", "N", "N", "N", "Sc", "Sc", "Sc", "P", "P", "P", "Sc", "Sc", "Sc", "P", "P", "P", "Sc", "Sc", "Sc", "P", "P", "P"], "cartesian_positions_angstrom": [[2.368, 5.402, -15.751], [-0.806, 3.542, -15.76], [2.388, 1.704, -15.747], [1.335, 3.543, -14.161], [-1.893, 5.35, -14.121], [4.497, 1.761, -14.091], [0.255, 5.391, -12.83], [0.3, 1.679, -12.739], [3.331, 3.605, -12.357], [3.174, 5.46, -10.985], [1.666, 2.74, -10.951], [4.717, 2.827, -10.866], [0.023, 5.509, -10.743], [1.607, 4.574, -10.118], [3.193, 1.811, -10.09], [-1.58, 4.634, -10.098], [-0.022, 1.844, -10.006], [1.612, 4.59, -8.171], [3.193, 1.845, -8.15], [-1.601, 4.612, -8.156], [-0.001, 1.844, -7.991], [0.009, 5.52, -7.487], [4.765, 2.779, -7.433], [1.615, 2.767, -7.431], [3.189, 5.506, -7.429], [0.0, -0.01, -5.504], [4.774, 2.77, -5.507], [0.004, 5.521, -5.542], [1.606, 2.766, -5.505], [1.593, 4.603, -4.853], [3.191, 1.837, -4.856], [-1.589, 4.606, -4.855], [0.001, 1.843, -4.868], [1.594, 4.602, -2.917], [3.188, 1.841, -2.917], [-1.594, 4.602, -2.917], [0.0, 1.841, -2.917], [0.0, 0.0, -2.277], [4.783, 2.761, -2.277], [0.0, 5.522, -2.277], [1.594, 2.761, -2.277], [0.0, 0.0, -0.32], [4.783, 2.761, -0.32], [0.0, 5.522, -0.32], [1.594, 2.761, -0.32], [1.594, 4.602, 0.32], [3.188, 1.841, 0.32], [-1.594, 4.602, 0.32], [0.0, 1.841, 0.32], [1.594, 4.602, 2.277], [3.188, 1.841, 2.277], [-1.594, 4.602, 2.277], [0.0, 1.841, 2.277], [0.0, 0.0, 2.917], [4.783, 2.761, 2.917], [0.0, 5.522, 2.917], [1.594, 2.761, 2.917], [-0.008, 0.039, 4.856], [4.811, 2.74, 4.856], [-0.109, 5.46, 4.907], [1.658, 2.797, 4.845], [1.564, 4.648, 5.51], [3.217, 1.791, 5.512], [-1.734, 4.525, 5.596], [0.074, 1.886, 5.58], [-2.387, 4.149, 7.635], [2.094, 4.967, 7.882], [3.765, 2.098, 7.885], [0.525, 2.152, 8.027], [2.178, 1.368, 8.778], [0.65, 3.978, 8.777], [-1.058, 1.218, 8.782], [-1.083, 4.921, 8.8], [-1.023, 1.229, 10.688], [0.62, 4.0, 10.706], [2.194, 1.356, 10.711], [-1.122, 4.917, 10.898], [0.555, 2.166, 11.35], [3.789, 2.059, 11.561], [5.183, -0.549, 11.635], [-2.56, 4.07, 12.194], [3.996, 0.547, 13.049], [0.718, 2.43, 13.38], [-0.458, 4.319, 14.528], [2.856, 2.477, 14.649], [-0.357, 0.584, 14.651], [-1.44, 2.47, 16.163], [1.74, 4.294, 16.163], [1.761, 0.621, 16.178], [-2.509, 4.305, 17.738], [3.878, 0.619, 17.741], [0.683, 2.466, 17.752], [2.81, 2.462, 19.284], [-0.381, 4.305, 19.282], [-0.376, 0.623, 19.282], [1.743, 0.625, 20.874], [-1.444, 2.464, 20.858], [1.751, 4.301, 20.864]]}, "structure_relaxed_in_r2scan": {"lattice_angstrom": [[6.377, 0.0, 0.0], [-3.188, 5.523, 0.0], [-1.588, -2.962, 38.123]], "species": ["Sc", "Sc", "Sc", "P", "P", "P", "Sc", "Sc", "Sc", "N", "N", "N", "N", "Ga", "Ga", "Ga", "Sc", "N", "N", "N", "N", "Ga", "Ga", "Ga", "Ga", "N", "N", "N", "N", "Ga", "Ga", "Ga", "Ga", "N", "N", "N", "N", "Ga", "Ga", "Ga", "Ga", "N", "N", "N", "N", "Ga", "Ga", "Ga", "Ga", "N", "N", "N", "N", "Ga", "Ga", "Ga", "Ga", "N", "N", "N", "N", "Ga", "Ga", "Ga", "Ga", "N", "Ga", "Ga", "Ga", "N", "N", "N", "Ga", "Ga", "Ga", "Ga", "N", "N", "N", "N", "Sc", "Sc", "Sc", "P", "P", "P", "Sc", "Sc", "Sc", "P", "P", "P", "Sc", "Sc", "Sc", "P", "P", "P"], "cartesian_positions_angstrom": [[2.267, 5.442, -15.763], [-0.893, 3.58, -15.767], [2.287, 1.738, -15.762], [1.256, 3.575, -14.148], [-1.99, 5.397, -14.116], [4.383, 1.782, -14.112], [0.158, 5.418, -12.846], [0.168, 1.741, -12.78], [3.302, 3.618, -12.446], [3.189, 5.453, -10.932], [1.686, 2.746, -10.916], [4.765, 2.808, -10.896], [0.034, 5.506, -10.733], [1.621, 4.572, -10.126], [3.226, 1.818, -10.116], [-1.57, 4.612, -10.121], [0.017, 1.831, -10.017], [1.619, 4.584, -8.152], [3.211, 1.84, -8.145], [-1.588, 4.601, -8.147], [0.014, 1.836, -7.986], [0.019, 5.514, -7.496], [4.781, 2.771, -7.44], [1.629, 2.76, -7.439], [3.2, 5.498, -7.438], [0.004, -0.012, -5.503], [4.78, 2.766, -5.504], [0.007, 5.52, -5.539], [1.61, 2.763, -5.504], [1.596, 4.601, -4.856], [3.195, 1.835, -4.856], [-1.586, 4.604, -4.856], [0.005, 1.84, -4.869], [1.594, 4.602, -2.917], [3.188, 1.841, -2.917], [-1.594, 4.602, -2.917], [0.0, 1.841, -2.917], [0.0, 0.0, -2.277], [4.783, 2.761, -2.277], [0.0, 5.522, -2.277], [1.594, 2.761, -2.277], [0.0, 0.0, -0.32], [4.783, 2.761, -0.32], [0.0, 5.522, -0.32], [1.594, 2.761, -0.32], [1.594, 4.602, 0.32], [3.188, 1.841, 0.32], [-1.594, 4.602, 0.32], [0.0, 1.841, 0.32], [1.594, 4.602, 2.277], [3.188, 1.841, 2.277], [-1.594, 4.602, 2.277], [0.0, 1.841, 2.277], [0.0, 0.0, 2.917], [4.783, 2.761, 2.917], [0.0, 5.522, 2.917], [1.594, 2.761, 2.917], [-0.006, 0.051, 4.852], [4.816, 2.742, 4.857], [-0.119, 5.461, 4.886], [1.663, 2.807, 4.846], [1.565, 4.67, 5.502], [3.219, 1.793, 5.457], [-1.748, 4.524, 5.607], [0.08, 1.892, 5.615], [-2.383, 4.13, 7.638], [2.104, 4.979, 7.921], [3.827, 2.11, 7.961], [0.546, 2.156, 8.017], [2.208, 1.365, 8.744], [0.67, 3.975, 8.781], [-1.011, 1.218, 8.823], [-1.057, 4.92, 8.799], [-0.986, 1.231, 10.728], [0.637, 4.003, 10.723], [2.22, 1.369, 10.708], [-1.109, 4.926, 10.882], [0.591, 2.171, 11.364], [3.816, 2.074, 11.56], [5.207, -0.552, 11.654], [-2.539, 4.075, 12.211], [4.031, 0.56, 13.075], [0.758, 2.474, 13.388], [-0.442, 4.339, 14.534], [2.898, 2.503, 14.646], [-0.312, 0.611, 14.647], [-1.41, 2.477, 16.175], [1.763, 4.31, 16.18], [1.791, 0.649, 16.174], [-2.482, 4.326, 17.737], [3.901, 0.633, 17.742], [0.711, 2.482, 17.761], [2.826, 2.468, 19.283], [-0.363, 4.313, 19.276], [-0.359, 0.631, 19.281], [1.764, 0.637, 20.878], [-1.431, 2.47, 20.851], [1.77, 4.31, 20.862]]}}], "notes_on_the_results": {"notes": ["the search could add or remove atoms at the chemical potentials given, as if from a reservoir, and the interface energy includes what that gained; had the two crystals been their only source, with pure elements left over, the same cells would give 2.59 J/m², or less if those elements reacted in turn"]}, "run_times": ["structure search with the learned potential PET-MAD, 2 runs (98 to 126 atoms): 526 to 635 s each on 16 vCPUs (AMD EPYC).", "r²SCAN relaxation in our DFT code, 2 runs (98 to 126 atoms): 79 to 219 s each on 16 vCPUs (AMD EPYC).", "r²SCAN single point in our DFT code (126 atoms): 529 s on 16 vCPUs (AMD EPYC).", "r²SCAN single point in our DFT code (98 atoms): 117 s on 16 vCPUs (AMD EPYC)."]}